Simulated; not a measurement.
{"formula": "MgMnIn2Br6", "space_group": "P-1", "property": "magnetic ground state among collinear orders", "method": {"name": "r²SCAN+U+rVV10 (U = 1.7 eV on Mn)", "program": "dft", "known_error": "On oxides and halides with a U in our tests, it told rightly whether a magnet has a net moment or is an antiferromagnet in 158 of 184, missed measured ordered moments by 0.3 μB on average, and gave an order to 10 of 11 that really have none. Its competing phases and elements may have used any of our builds. Put on one zero, their energies agreed within 0.13 meV per atom in nine of ten, but about one magnetic run in fifty ended in another state."}, "notes": ["The moments are spins alone, and a site's is that within a sphere whose radius is about 0.4 of its atom's shortest bond.", "In our tests on five chlorides and bromides, the gap in r²SCAN with a U was up to 1.5 eV too narrow."], "caution": "Some of these results are doubtful; see the notes after them.", "values": {"magnetic_order": "antiferromagnetic", "kind_of_order_is_decided_in_this_method": true, "net_moment_μB_per_formula_unit": 0.0, "site_moments_μB": {"Mn": [4.53, -4.53]}, "list_of_orders": [{"order": "the ground state's order (spins opposed in all of the Mn–Mn pairs at 7.30 Å and 2/3 at 7.44 Å)", "energy_meV_per_magnetic_atom": -3.0}, {"order": "spins opposed in all of the Mn–Mn pairs at 7.30 Å and 1/3 at 7.44 Å", "energy_meV_per_magnetic_atom": -2.9}, {"order": "spins opposed in none of the Mn–Mn pairs at 7.30 Å and all at 7.44 Å", "energy_meV_per_magnetic_atom": -2.7}, {"order": "spins opposed in half of the Mn–Mn pairs at 7.30 Å and 2/3 at 7.44 Å", "energy_meV_per_magnetic_atom": -2.4}, {"order": "parallel spins", "energy_meV_per_magnetic_atom": 0}]}, "structure": {"cell": {"a": 7.294, "b": 7.296, "c": 7.446, "alpha": 118.71, "beta": 119.43, "gamma": 90.41}, "sites": [["Mg", "1a", 0, 0, 0], ["Mn", "1e", 0.5, 0.5, 0], ["In", "2i", 0.2373, 0.7645, 0.5017], ["Br", "2i", 0.2257, 0.2255, 0.4982], ["Br", "2i", 0.2113, 0.3226, 0.0354], ["Br", "2i", 0.3057, 0.8073, 1.0005]], "relaxed_in": "r²SCAN+U+rVV10 (U = 1.7 eV on Mn)", "starting_structure": "a calculated one from the Alexandria database"}, "ground_state": {"method": "r²SCAN+U+rVV10", "program": "dft", "energy_above_hull_meV_per_atom": 49}, "notes_on_the_results": {"notes": ["By their coarse meshes of k-points, the list's energies can be several meV off.", "Spins are opposed in all of the Mn–Mn pairs at 7.30 Å and in 2/3 at 7.44 Å. The spins form alternating (1 1 −1) layers, 5.1 Å apart. With its spins parallel, the net moment is 5.00 μB per formula unit, which counts the spin outside the spheres too.", "This is the lowest state found from eight collinear starts. The list's distances and energies, per Mn, are from rougher runs with fewer k-points, on the structure relaxed from parallel spins. With the full k-points, and relaxed only where that promised a gain, this state lies 3.0 meV per Mn below parallel spins. Relaxing this order promised next to no gain, so its structure is the one to which the parallel start relaxed. The list leaves out further states, from −2.1 up."]}}